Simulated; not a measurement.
{"formula": "RhPtSn2", "space_group": "P-3m1", "property": "Mössbauer parameters", "of": {"nucleus": "119Sn"}, "method": {"name": "r²SCAN", "program": "dft", "known_error": "In our tests its isomer shifts missed 27 measured ones by 0.12 mm/s on average, and its splittings were typically a quarter off, and too large for tin(II)."}, "notes": ["The parameters are for atoms at rest. Velocities are for the γ ray of 23.87 keV. The splitting has the sign of eQVzz, for the excited level's tabulated quadrupole moment Q of −132 mb (Stone, IAEA, INDC(NDS)-0833, 2021).", "The isomer shift is against CaSnO₃ or SnO₂, from the density at the nucleus by a straight line that is fitted to the measured shifts of 27 sites. How well it ranks similar crystals hasn't been tested.", "Spin–orbit coupling is left out, which can move the gradients at and beside Pt and Sn. In our tests it moved some heavy elements' by next to nothing, and Bi's in Bi₂Se₃ by over half."], "caution": "The crystal's structure or ground state is in some doubt; see the notes after the results.", "structure": {"cell": {"a": 4.032, "c": 5.58}, "sites": [["Rh", "1a", 0, 0, 0], ["Pt", "1b", 0, 0, 0.5], ["Sn", "2d", "1/3", "2/3", 0.2425]], "relaxed_in": "r²SCAN", "starting_structure": "a guess, made by putting other elements into another crystal's structure, and relaxing or resizing it with learned potentials"}, "values": {"sites": {"Sn": {"isomer_shift_mm_per_s": 1.76, "quadrupole_splitting_mm_per_s": -0.58, "Vzz_1e21_V_per_m2": 7.01, "asymmetry": 0, "Vzz_axis": "along c"}}}, "ground_state": {"method": "r²SCAN", "program": "dft", "energy_above_hull_meV_per_atom": 0, "magnetic_order": "none"}, "notes_on_the_results": {"notes": ["By Löwdin's projections, Sn's valence shell holds 1.45 s and 2.52 p electrons, of which the p orbital along the axis of Vzz holds 0.80 electrons, and the two across it 0.86 each on average. These counts move charge from anions to cations, so they compare only between sites with like neighbours, and to about 0.03 electron. In our tests an imbalance of under 0.2 electron followed the gradient poorly. In a few test crystals an s electron was worth about +3.6 mm/s of shift, and a p electron −0.4.", "The remaining notes are on the crystal's structure and ground state.", "Learned potentials relaxed some other structures of this formula and put them higher, and DFT didn't calculate them, so one may still be lower."]}, "run_times": {"this_property": ["r²SCAN single point with electric field gradients, 2 runs (4 atoms): 11 s (6,000 k-points) and 22 s (15,360 k-points) on 16 vCPUs (AMD EPYC).", "r²SCAN single point (4 atoms, 3,468 k-points): 30 s on 4 vCPUs (AMD EPYC).", "Together these used 11 vCPU-minutes."]}}